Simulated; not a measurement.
{"step": "SiClCH2CHCH2* → CH2CHCH2* + SiCl*", "face": "CoSi₂(110)", "about": "Part of a network of reactions for the thermal atomic layer deposition of CoSi2 on itself. The slab was cut from the crystal at rev-vdW-DF2's lattice (a = 5.349 Å), and is 7.6 Å thick, with its lowest 60% of atoms held and Co and Si outermost. In rev-vdW-DF2 its surface energy is 16% above that of the lowest face that was tried, (111), at chemical potentials midway between those of the film's equilibria with its two neighbouring solids. In rev-vdW-DF2's tests of this slab with Cl, CO and an adatom, a finer k-mesh than the energies' moved an energy of adsorption by up to 0.03 eV (1.8%), a wider cell (where the site was the same) by 0.02 eV (1.3%), and more held layers by 0.03 eV (1.8%), where the percentages are of those energies' mean size.", "method": "Plane-wave PAW DFT in our DFT code. rev-vdW-DF2 made the structures and vibrations, from starts that learned potentials proposed, and r²SCAN+rVV10, optB88-vdW and RPBE are single points on those structures. optB88-vdW is close kin to rev-vdW-DF2, so their agreement shows little, and RPBE has no dispersion, so it binds large fragments too weakly. A star marks what is adsorbed. Each fragment is alone in its cell on a clean face, where a film that grows is crowded and rough. Energies are electronic, with no zero-point energy unless they say so. The slab is Co30Si60, with its lowest 54 atoms held, in a cell of 1.21 nm² by 25 Å, with a dipole correction. Its k-mesh is 2×2 shifted for structures and 3×3 shifted for energies, which are extrapolated from a Gaussian smearing of 0.2 eV. Each energy had a search for lower electronic states. rev-vdW-DF2's also tested for a magnet, and the other methods have spin only where it found one. Wavenumbers are with the slab held still, so by the reduced mass the stretch of a bond to one of its atoms is too low, by up to about half where that atom is much the lighter. Reactants and products are each at their lowest found, and apart, from runs that aren't among those timed here. Atoms count as bonded within 1.22 times the sum of their covalent radii plus 0.1 Å, and hollows of different stacking aren't told apart.", "search": "The learned potential PET-MAD began 18 scans and 40 guesses with the bonds half made, and refined the lowest, which it also tried at 24 other places. Another learned potential climbed from 32 copies of the lowest tops. DFT tried 3 of the lowest paths, and a lower one may exist. Moves between sites and conformers are taken to be faster than the step. One calculator jumped between all these structures, which is the likely cause of any warning on its trajectory's energy.", "known_errors": ["Against 15 barriers of small molecules on Ru, Rh, Ir and NiAl, derived from measurements (three are those of functionals that match molecular beams, one of them RPBE), the mean absolute error was 0.41 eV (46% of the mean size) in rev-vdW-DF2, 0.50 (55%) in r²SCAN+rVV10, 0.35 (39%) in optB88-vdW and 0.16 (18%) in RPBE. On average rev-vdW-DF2 put the 7 from the gas 0.56 eV (77%) too low, the 5 splittings on the surface 0.29 eV (31%) too low and the 3 recombinations 0.28 eV (22%) too high. In rev-vdW-DF2, 29 differences between them of over 0.2 eV (0.87 on average) were 58% off, and 86% had the right sign. So rev-vdW-DF2 missed our pass mark (0.2 eV and 25%, with differences under 50% off and 85% right in sign). RPBE met it. Trends between faces are barely tested. No measured case had a halogen, a precursor or a large ligand, or was on Mo or a silicide.", "A random 162 steps were searched again on PET-MAD alone, about three times as hard and from another seed. In rev-vdW-DF2 its top was over 0.1 eV lower (about 14% of a typical barrier) in 24, and that much higher in 11. Only 10 of the lower ones were converged saddles that lead to the products, and those were at most 0.5 eV lower.", "As a test of the program alone, VASP made r²SCAN+rVV10 single points on the same structures for 1099 steps of smaller fragments without spin. Its barriers differed from our DFT code's by a mean 0.004 eV (0.6% of their mean size), and by at most 0.03."], "outcome": "The top is a saddle that was converged on DFT's forces, with a negative curvature along its mode. DFT relaxations from its two sides gave the structures before and after it. Those could stop at 0.05 eV/Å, so either may be a shelf and no true minimum.", "top_above_the_reactants_eV": {"rev-vdW-DF2": 1.1, "r²SCAN+rVV10": 1.07, "optB88-vdW": 1.19, "RPBE": 1.1, "range": "0.12 eV, 11% of their mean size (0.12 eV without RPBE)"}, "reaction_energy_eV": {"rev-vdW-DF2": 0.05, "r²SCAN+rVV10": -0.22, "optB88-vdW": 0.29, "RPBE": -0.09, "range": "0.51 eV, 314% of their mean size (0.51 eV without RPBE)", "signs": "differ"}, "rates": {"about": "By transition-state theory, at kT/h over the highest in free energy of the top and the two sides, with no tunnelling, diffusion or count of equivalent paths. Where two fragments meet, a constant is per site, and is to be multiplied by both coverages. The adsorbate's atoms vibrate harmonically on a rigid slab, with imaginary modes and those under 50 cm⁻¹ raised to that, which understates the entropy of what is loosely bound.", "°C": [200, 300, 400], "forward": {"rev-vdW-DF2_zero_point_change_to_the_top_eV": -0.05, "rev-vdW-DF2_prefactor_over_the_top_at_300_°C_per_s": "1.1e+13", "log10_rate_constant_per_s": {"rev-vdW-DF2": [1.9, 3.9, 5.3], "r²SCAN+rVV10": [2.1, 4.1, 5.5], "optB88-vdW": [0.9, 3.1, 4.6], "RPBE": [1.8, 3.8, 5.3], "range": [1.2, 1.0, 0.9], "range_without_RPBE": [1.2, 1.0, 0.9]}}, "backward": {"rev-vdW-DF2_zero_point_change_to_the_top_eV": -0.02, "rev-vdW-DF2_prefactor_over_the_top_at_300_°C_per_s": "2.2e+12", "log10_rate_constant_per_s": {"rev-vdW-DF2": [1.4, 3.3, 4.6], "r²SCAN+rVV10": [-1.2, 1.2, 2.8], "optB88-vdW": [2.9, 4.5, 5.7], "RPBE": [-0.2, 2.0, 3.5], "range": [4.1, 3.3, 2.9], "range_without_RPBE": [4.1, 3.3, 2.9]}}}, "in_rev-vdW-DF2": {"apart": {"SiClCH2CHCH2*": "C to 1 Si (×2); Si to 1 Co and 1 Si", "CH2CHCH2*": "C to 1 Co and 1 Si; C to 1 Co; C to 1 Si", "SiCl*": "Si to 2 Co and 4 Si"}, "along_the_path": {"before": {"eV_against_the_top_on_the_structures_mesh": -1.05, "parting_C6–Si9_Å": 1.9, "bonded": "C to 1 Si (×2); Si to 1 Co and 2 Si"}, "top": {"eV_against_the_top_on_the_structures_mesh": 0.0, "parting_C6–Si9_Å": 2.33, "bonded": "C to 1 Si (×2); C to 1 Co; Si to 1 Co and 2 Si"}, "after": {"eV_against_the_top_on_the_structures_mesh": -1.26, "parting_C6–Si9_Å": 4.51, "bonded": "C to 1 Si (×3); Si to 2 Co and 4 Si"}}, "at_the_top": {"bonds_to_the_slab_Å": {"C1–Si(s)": [1.96], "C4–Si(s)": [1.91], "C6–Co(s)": [2.22], "Si9–Co(s)": [2.15], "Si9–Si(s)": [2.35, 2.61]}, "own_bonds_Å": {"C1–C4": 1.54, "C4–C6": 1.55, "C6–Si9": 2.33, "Si9–Cl10": 2.07}, "bader_charge_e": -1.17, "bader_charges_e": {"C1": -0.6, "C4": -0.57, "C6": -0.34, "Si9": 0.96, "Cl10": -0.73}, "work_function_eV": {"clean": 5.09, "with_it": 4.7}, "d_band_centre_of_the_bonded_atoms_when_clean_eV": -1.17, "largest_move_of_a_slab_atom_Å": 0.31, "wavenumbers_cm-1": "124i 59 79 114 170 205 250 277 339 358 476 533 569 589 644 860 981 1004 1025 1082 1114 1166 1248 1355 1370 2908 2915 2937 2977 3007", "structure_Å": "C1 0.00 0.00 1.73; H2 -0.25 -0.71 2.54; H3 -0.59 0.92 1.91; C4 1.51 0.31 1.68; H5 2.06 -0.46 2.24; C6 1.96 1.73 2.12; H7 1.12 2.39 2.39; H8 2.57 1.65 3.03; Si9 3.97 2.76 1.56; Cl10 4.59 3.32 3.45; Si(s) -0.66 -0.70 0.03; Si(s) 2.11 0.28 -0.13; Co(s) 2.36 2.65 0.14; Si(s) 3.29 4.78 0.05; Si(s) 4.56 1.04 0.06"}}, "doubts": ["Some of these results are doubtful; see the notes after them."], "notes_on_the_results": {"doubts": ["SiClCH2CHCH2* moves an atom of the slab by 0.83 Å, so it doesn't simply lie on the face as that was cut.", "The minimum just after the top lies 0.23 eV below the products apart, so the way back from there is that much higher."]}, "run_times": ["a search for a fragment's poses with the learned potential PET-MAD (100 atoms): 593 s on 16 vCPUs (AMD EPYC).", "a search for a step's saddles with the learned potential PET-MAD (100 atoms): 1,074 s on 16 vCPUs (Intel Xeon).", "rev-vdW-DF2 search for a saddle and its ends in our DFT code, with the learned potential PET-MAD choosing the steps, 2 runs (100 atoms): 690 to 927 s each on 16 vCPUs (AMD EPYC).", "rev-vdW-DF2 relaxation of a slab in our DFT code (90 atoms): 25 s on 16 vCPUs (AMD EPYC).", "rev-vdW-DF2 single point on a slab in our DFT code, with a search for lower electronic states, 3 runs (90 to 100 atoms): 59 to 857 s each on 16 vCPUs (AMD EPYC, Intel Xeon).", "r²SCAN+rVV10 single point on a slab in our DFT code, with a search for lower electronic states, 2 runs (90 to 100 atoms): 132 to 225 s each on 16 vCPUs (AMD EPYC, Intel Xeon).", "optB88-vdW single point on a slab in our DFT code, with a search for lower electronic states, 2 runs (90 to 100 atoms): 52 to 154 s each on 16 vCPUs (AMD EPYC, Intel Xeon).", "RPBE single point on a slab in our DFT code, with a search for lower electronic states, 2 runs (90 to 100 atoms): 38 to 144 s each on 16 vCPUs (AMD EPYC, Intel Xeon).", "searches for saddles and their ends with a learned potential, and not DFT (100 atoms): 22 s on one shared H100.", "rev-vdW-DF2 force constants of an adsorbate by finite differences in our DFT code, 2 runs (100 atoms): 480 to 969 s each on 16 vCPUs (AMD EPYC)."]}